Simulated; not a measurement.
{"formula": "Sr2Pt4Zn3Ga", "space_group": "P-4m2", "property": "plasma frequency and Fermi velocity", "method": {"name": "r²SCAN", "program": "Our DFT code and BoltzTraP2 26.3.1", "known_error": "In our tests on 28 metals, its plasma frequencies missed the measured ones by 13% in the median and were mostly too high, most of all in the magnets Fe and FeSn, at 1.7 and 2.6 times the measured."}, "notes": ["BoltzTraP2 interpolated the bands from 252 irreducible k-points. The sums over the Fermi surface are at 300 K, without spin–orbit coupling. The plasma frequency is Drude's, unscreened. All electrons are taken to have one mean free path λ, which isn't calculated. Correlations that make electrons heavier are left out."], "structure": {"cell": {"a": 4.322, "c": 10.426}, "sites": [["Sr", "2g", 0, 0.5, 0.2417], ["Pt", "1a", 0, 0, 0], ["Pt", "1b", 0.5, 0.5, 0], ["Pt", "2g", 0, 0.5, 0.6274], ["Zn", "1c", 0.5, 0.5, 0.5], ["Zn", "2g", 0, 0.5, 0.8703], ["Ga", "1d", 0, 0, 0.5]], "relaxed_in": "r²SCAN", "starting_structure": "a calculated one from the Alexandria database"}, "values": {"plasma_frequency_eV": 4.22, "rms_fermi_velocity_1e5_m_per_s": 5.78, "resistivity_times_mean_free_path_1e-16_ohm_m2": 17.9, "lowest_plasma_frequency_eV": 3.2, "highest_plasma_frequency_eV": 4.65, "resistivity_times_mean_free_path_along_best_axis_1e-16_ohm_m2": 15.0, "resistivity_times_mean_free_path_along_worst_axis_1e-16_ohm_m2": 29.6}, "ground_state": {"method": "r²SCAN", "program": "our DFT code", "energy_above_hull_meV_per_atom": 11, "magnetic_order": "none"}, "repeats": [{"of": "a sum over the Fermi surface", "report": ["Fermi surface at 300 K, on the structure that our DFT code relaxed, by BoltzTraP2 on VASP's bands in r²SCAN without spin–orbit coupling.", "The plasma frequency is 4.66 eV in the ab plane and 3.20 along c, with a root mean square of 4.23. The root-mean-square velocity is 5.78 × 10⁵ m/s. On its own k-mesh and at 300 K, this sum has 0.40 states per eV and atom at the Fermi level.", "With one mean free path for all electrons, the resistivity times that path is 15.0 × 10⁻¹⁶ Ω m² in the ab plane and 29.7 along c, with a harmonic mean of 17.9.", "Each run chooses its own uniform k-mesh, which here has 2,700 points, so part of any difference from another run may be the mesh's."], "run_times": {"this_calculation": ["BoltzTraP2, band interpolation and Boltzmann transport, 3 runs (10 atoms, 9 bands): from 6 s (50 irreducible k-points) to 9 s (252 irreducible k-points) on 4 vCPUs (AMD EPYC), summing to 24 s."]}}], "notes_on_the_results": {"notes": ["The plasma frequency is 4.65 eV in the ab plane and 3.20 along c, with a root mean square of 4.22. On their own k-mesh, these sums have 0.40 states per eV and atom at the Fermi level.", "The resistivity times λ is 15.0 × 10⁻¹⁶ Ω m² in the ab plane and 29.6 along c, with a harmonic mean of 17.9."]}, "run_times": {"this_property": ["Our DFT code, r²SCAN single point with band energies (10 atoms, 256 k-points, bands at 50 k-points): 37 s on 4 vCPUs (AMD EPYC).", "Our DFT code, r²SCAN single point with band energies, 4 runs (10 atoms, 256 k-points): from 16 s (bands at 115 k-points) to 33 s (bands at 320 k-points) on 16 vCPUs (AMD EPYC), summing to 97 s.", "BoltzTraP2, band interpolation and Boltzmann transport, 3 runs (10 atoms, 9 bands): from 6 s (50 irreducible k-points) to 8 s (252 irreducible k-points) on 4 vCPUs (AMD EPYC), summing to 22 s.", "Together these used 30 vCPU-minutes."]}}